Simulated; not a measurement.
{"formula": "BaCaLaBiO6", "space_group": "P4_2/nnm", "property": "electric field gradients and quadrupole couplings", "method": {"name": "r²SCAN", "program": "dft", "known_error": "In our tests on 74 crystals, 83 quadrupole couplings of various elements lay typically 10% from the measured ones, and within 25% four times in five, though small ones can be far off."}, "notes": ["The gradients are for atoms at rest. Vzz is the tensor's principal value of largest size. A coupling is the size of eQVzz/h, for the isotope's tabulated quadrupole moment Q (Stone, IAEA, INDC(NDS)-0833, 2021, and for Bi arXiv:2503.19488). A site's number counts its element's sites in the structure's order. The gradients are calculated with harder PAW data than usual, which can change the gradients at elements other than Bi by about a tenth.", "Spin–orbit coupling is left out, which can move the gradients at and beside Bi. In our tests it moved some heavy elements' by next to nothing, and Bi's in Bi₂Se₃ by over half.", "The remaining notes are on the crystal's structure and ground state.", "The gap in r²SCAN is typically 20 to 30% too narrow, by our tests."], "caution": "The crystal's structure or ground state is in some doubt; see the notes after the results.", "structure": {"origin_choice": 2, "cell": {"a": 8.547, "c": 8.425}, "sites": [["Ba", "4c", 0.25, 0.25, 0.25], ["Ca", "4e", 0, 0, 0.5], ["La", "2a", 0.25, 0.75, 0.25], ["La", "2b", 0.75, 0.25, 0.25], ["Bi", "4f", 0, 0, 0], ["O", "8m", 0.0527, 0.9473, 0.2379], ["O", "16n", 0.0079, 0.7392, 0.5552]], "relaxed_in": "r²SCAN", "starting_structure": "a calculated one from the Materials Project"}, "values": {"sites": {"Ba": {"Vzz_1e21_V_per_m2": -19.2, "asymmetry": 0.3, "isotope": "137Ba", "quadrupole_coupling_size_MHz": 110, "highest_NQR_line_MHz": 55.6}, "Ca": {"Vzz_1e21_V_per_m2": -0.96, "asymmetry": 0.49, "isotope": "43Ca", "quadrupole_coupling_size_MHz": 0.947, "highest_NQR_line_MHz": 0.198}, "La1": {"Vzz_1e21_V_per_m2": 42.0, "asymmetry": 0.0, "isotope": "139La", "quadrupole_coupling_size_MHz": 209, "highest_NQR_line_MHz": 44.8}, "La2": {"Vzz_1e21_V_per_m2": -7.52, "asymmetry": 0.02, "isotope": "139La", "quadrupole_coupling_size_MHz": 37.4, "highest_NQR_line_MHz": 8.02}, "Bi": {"Vzz_1e21_V_per_m2": -8.11, "asymmetry": 0.06, "Vzz_axis": "at 42° to its shortest bond (to O)", "isotope": "209Bi", "quadrupole_coupling_size_MHz": 82.8, "highest_NQR_line_MHz": 13.8}, "O1": {"Vzz_1e21_V_per_m2": 7.95, "asymmetry": 0.26, "isotope": "17O", "quadrupole_coupling_size_MHz": 4.92, "highest_NQR_line_MHz": 1.46}, "O2": {"Vzz_1e21_V_per_m2": 7.92, "asymmetry": 0.12, "isotope": "17O", "quadrupole_coupling_size_MHz": 4.9, "highest_NQR_line_MHz": 1.47}}}, "ground_state": {"method": "r²SCAN", "program": "dft", "energy_above_hull_meV_per_atom": 17, "magnetic_order": "none"}, "notes_on_the_results": {"notes": ["Among the atoms of Bi, Vzz lies along 4 different directions.", "By Löwdin's projections, Bi's p orbital along the axis of Vzz holds 0.58 electrons, and the two across it 0.58 each on average. These counts move charge from anions to cations, so they compare only between sites with like neighbours, and to about 0.03 electron. In our tests an imbalance of under 0.2 electron followed the gradient poorly.", "The remaining notes are on the crystal's structure and ground state.", "The crystal's relaxation began in space group Pnnn with 40 atoms in the primitive cell, and ended within 0.03 Å of the higher symmetry of space group P4_2/nnm.", "Learned potentials relaxed some other structures of this formula and put them higher, and DFT didn't calculate them, so one may still be lower."]}, "run_times": {"this_property": ["r²SCAN single point with electric field gradients (40 atoms, 54 k-points, 800 eV cutoff): 47 s on 16 vCPUs (AMD EPYC).", "r²SCAN single point (40 atoms, 54 k-points): 24 s on 16 vCPUs (AMD EPYC).", "Together these used 19 vCPU-minutes."]}}